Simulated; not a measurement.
{"formula": "MnCO3", "space_group": "R-3c", "property": "surface energy and band edges", "of": {"face": "(1 0 -1 4)", "termination": "O, with MnCO at 0.76 Å beneath it as cut"}, "method": {"name": "r²SCAN+U (U = 1.7 eV on Mn) on a slab, with HSE06 for the band edges that are marked so", "program": "dft", "known_error": "Magnets with a gap are untested, and on ten faces of other crystals ionisation energies were on average 0.8 eV too low in r²SCAN and 0.4 eV off in HSE06, and up to 1.7 and 1.1 too low. No slab in those tests had a U."}, "notes": ["The slab was started in the crystal's magnetic order, and no other was tried at the face.", "The band edges are the crystal's own, and leave out the face's states in the gap.", "The moments are sizes, for each element's outermost atoms, however deep those lie. Each is within a sphere whose radius is about 0.4 of its atom's shortest bond, so a change in that bond at the face changes the value by that alone.", "The cut breaks 11.0 Mn–O (2.20 Å) bonds per nm², for the two new faces together.", "With a U, the d or f electrons at a face may have several states, and no other was sought.", "The slab is bare and stoichiometric. A learned potential (PET-OMat) chose its cut and starting positions, from which r²SCAN+U relaxed it, with its middle held. A reconstruction may have been missed.", "The remaining notes are on the crystal's structure and ground state.", "In our tests on oxides of divalent Mn or Ni, the gap in r²SCAN with a U was mostly too narrow, by up to 1.8 eV.", "r²SCAN+U can choose the wrong magnetic order, or give one to a crystal that really has none."], "structure": {"cell": {"a": 4.788, "c": 15.629}, "sites": [["Mn", "6b", 0, 0, 0], ["C", "6a", 0, 0, 0.25], ["O", "18e", 0.2686, 0, 0.25]], "relaxed_in": "r²SCAN+U (U = 1.7 eV on Mn)", "starting_structure": "a measured one from the Crystallography Open Database", "slab": {"atoms": 60, "thickness_A": 17.1, "surface_cell": {"a": 4.79, "b": 7.6, "gamma": 90.0}}}, "values": {"surface_energy_J_per_m2": 0.51, "ionisation_energy_eV": 6.36, "electron_affinity_eV": 2.03, "ionisation_energy_hse06_eV": 7.1, "electron_affinity_hse06_eV": 1.68, "gap_at_face_eV": 4.1, "filled_surface_states_above_valence_top_eV": 0.23, "tensile_surface_stress_averaged_over_directions_N_per_m": 1.4, "outer_atoms_move_out_from_slab_middle_A": {"O": -0.07}, "moment_within_spheres_of_topmost_atoms_μB": {"Mn": 4.2}, "their_moment_within_spheres_in_the_crystal_μB": {"Mn": 4.31}}, "ground_state": {"method": "r²SCAN+U", "program": "dft", "energy_above_hull_meV_per_atom": 0, "magnetic_order": "antiferromagnetic"}, "run_times": {"this_property": ["The learned potential PET-OMat, first guess at the structure, which DFT may not use (10 atoms): 7 s on 4 vCPUs (Intel Xeon).", "The learned potential PET-OMat, screening and relaxations of candidate slabs, 3 runs (at most 96 atoms): from 86 s (1 face) to 3.7 min (13 faces) on 16 vCPUs, summing to 7.1 min.", "r²SCAN+U relaxation in a fixed cell, 6 runs (spin-polarised, cell with vacuum): from 24 s (30 atoms, 12 k-points, 6 steps) to 2.5 min (100 atoms, 8 k-points, 8 steps) on 16 vCPUs (AMD EPYC), summing to 6.0 min.", "r²SCAN+U single point, 9 runs (spin-polarised, cell with vacuum): from 8 s (30 atoms, 9 k-points) to 77 s (100 atoms, 10 k-points) on 16 vCPUs (AMD EPYC), summing to 4.4 min.", "r²SCAN+U single point, 3 runs (spin-polarised): from 17 s (10 atoms, 135 k-points) to 28 s (20 atoms, 60 k-points) on 4 vCPUs (AMD EPYC), summing to 62 s.", "r²SCAN+U single point with band energies, 3 runs (spin-polarised, cell with vacuum): from 79 s (60 atoms, 15 k-points, bands at 29 k-points) to 2.1 min (100 atoms, 10 k-points, bands at 22 k-points) on 16 vCPUs (AMD EPYC), summing to 4.8 min.", "r²SCAN+U single point with band energies, 2 runs (10 atoms, bands at 1 k-point, spin-polarised): 10 s (4×4×4 k-mesh) and 11 s (108 k-points) on 4 vCPUs (AMD EPYC).", "HSE06 single point with band energies (10 atoms, 4×4×4 k-mesh, bands at 2 k-points, spin-polarised): 24 s on 16 vCPUs (AMD EPYC).", "HSE06 single point, 3 runs (spin-polarised, cell with vacuum): from 9.5 min (40 atoms, 6 k-points) to 45 min (60 atoms, 6 k-points) on 16 vCPUs (AMD EPYC), summing to 65 min.", "Together these used 23 vCPU-hours.", "These runs were for 3 cuts of its faces together."]}}